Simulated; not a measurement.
{"formula": "Bi2S3", "space_group": "Pnma", "property": "surface energy and band edges", "of": {"face": "(1 0 0)", "termination": "S, with Bi at 0.61 Å beneath it as cut"}, "method": {"name": "r²SCAN+rVV10 on a slab, with HSE06 for the band edges that are marked so", "program": "our DFT code", "known_error": "In our tests on ten faces, ionisation energies were on average 0.4 eV off in HSE06 and 0.8 in r²SCAN, and up to 1.1 and 1.7 too low (MgO), and seven faces' affinities 0.3 and 0.4 eV off on average, and up to 0.9 and 1.2; the surface energy is untested."}, "notes": ["Layers, chains or molecules can stay where the learned potential left them, with forces under the limit, so the outer atoms' moves are unsure.", "The cut breaks only long contacts, 13.6 Bi–S (3.33 to 3.40 Å) per nm², for the two new faces together.", "The slab is bare and stoichiometric. A learned potential (PET-OMat) chose its cut and starting positions, from which r²SCAN+rVV10 relaxed it, with its middle held. A reconstruction may have been missed.", "The remaining notes are on the crystal's structure and ground state.", "Without spin–orbit coupling, the gap in r²SCAN+rVV10 of a compound of Pb, Bi or Po can be far wider than the real one, as it is in PbTe and Bi₂Te₃.", "With spin–orbit coupling a gap in r²SCAN+rVV10 is usually too narrow, so it needn't be nearer the real one than the gap without."], "caution": "The crystal's structure or ground state is in some doubt; see the notes after the results.", "values": {"surface_energy_J_per_m2": 0.3, "ionisation_energy_eV": 5.78, "electron_affinity_eV": 4.17, "ionisation_energy_hse06_eV": 6.03, "electron_affinity_hse06_eV": 4.05, "gap_at_face_eV": 1.6, "tensile_surface_stress_averaged_over_directions_N_per_m": 0.2, "outer_atoms_move_out_from_slab_middle_A": {"S": 0.1}}, "structure": {"cell": {"a": 11.361, "b": 3.987, "c": 11.076}, "sites": [["Bi", "4c", 0.0132, 0.25, 0.1742], ["Bi", "4c", 0.3393, 0.25, 0.9672], ["S", "4c", 0.0491, 0.25, 0.6286], ["S", "4c", 0.2141, 0.25, 0.3067], ["S", "4c", 0.3784, 0.25, 0.5573]], "relaxed_in": "r²SCAN+rVV10", "starting_structure": "a measured one from the Crystallography Open Database", "slab": {"atoms": 40, "thickness_A": 22.7, "surface_cell": {"a": 3.99, "b": 11.08, "gamma": 90.0}}}, "ground_state": {"method": "r²SCAN+rVV10", "program": "our DFT code", "energy_above_hull_meV_per_atom": 0, "magnetic_order": "none"}, "notes_on_the_results": {"notes": ["The values leave out spin–orbit coupling, which takes the crystal's gap from 1.60 to 1.13 eV, and can move both band edges.", "The remaining notes are on the crystal's structure and ground state.", "Only estimates put some other structures of this formula higher, so one may still be lower. They rest partly on a stored DFT result in ABINIT's r²SCAN, shifted by a fit to the scale of our DFT code's r²SCAN+rVV10, and partly on a structure that a learned potential relaxed, and DFT didn't."]}, "run_times": {"this_property": ["The learned potential PET-OMat, first guess at the structure, which DFT may not use (20 atoms): 12 s on 4 vCPUs (AMD EPYC).", "The learned potential PET-OMat, screening and relaxations of candidate slabs, 3 runs (at most 128 atoms): from 72 s (1 face) to 4.8 min (13 faces) on 16 vCPUs, summing to 7.9 min.", "Our DFT code, r²SCAN+rVV10 relaxation in a fixed cell, 6 runs (cell with vacuum): from 1.9 min (20 atoms, 10 k-points, 4 steps) to 34 min (120 atoms, 6 k-points, 7 steps) on 16 vCPUs, summing to 94 min.", "Our DFT code, r²SCAN+rVV10 single point, 4 runs (20 atoms): from 42 s (36 k-points) to 1.8 min (12 k-points, cell with vacuum) on 4 vCPUs (Intel Xeon), summing to 4.5 min.", "Our DFT code, r²SCAN+rVV10 single point, 8 runs: from 18 s (40 atoms, 24 k-points) to 4.4 min (120 atoms, 6 k-points, cell with vacuum) on 16 vCPUs, summing to 18 min.", "Our DFT code, r²SCAN+rVV10 single point with band energies, 3 runs (cell with vacuum): from 3.1 min (40 atoms, 12 k-points, bands at 21 k-points) to 13 min (120 atoms, 6 k-points, bands at 14 k-points) on 16 vCPUs (AMD EPYC), summing to 23 min.", "Our DFT code, r²SCAN+rVV10 single point with band energies (20 atoms, 24 k-points, bands at 1 k-point): 41 s on 4 vCPUs (Intel Xeon).", "Our DFT code, HSE06 single point with band energies (20 atoms, 24 k-points, bands at 5 k-points): 3.1 min on 32 vCPUs (AMD EPYC).", "Our DFT code, HSE06 single point (20 atoms, 8 k-points, cell with vacuum): 5.2 min on 16 vCPUs (Intel Xeon).", "Our DFT code, HSE06 single point, 2 runs (cell with vacuum): 13 min (60 atoms, 4 k-points) and 16 min (80 atoms, 2 k-points) on 32 vCPUs (AMD EPYC).", "Together these used 57 vCPU-hours.", "These runs were for 3 cuts of its faces together."]}}